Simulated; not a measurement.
{"formula": "Ru2PdGa3", "space_group": "P4/mmm", "property": "Bader charges", "method": {"name": "r²SCAN, with Bader's analysis of the density", "program": "our DFT code", "known_error": "In our tests on over 100 crystals, our DFT code's and VASP's mean charges of an element differed by 0.01 e in the median, and by about 0.3 e at most, in perchlorates, where our DFT code's match a calculation with all the electrons."}, "notes": ["A Bader charge is not an oxidation state: in a salt it's usually smaller, and in an alloy it also counts how the atoms share the space.", "Our own script averages the atoms' charges, and gives any maximum of the density on a bond between two like atoms of a non-metal or metalloid to those atoms.", "Electrons between the atoms, as in an electride, count as an atom's unless the density has a maximum there."], "values": {"mean_charges_e": {"Ru": -0.61, "Pd": -0.52, "Ga": 0.58}, "mean_basin_volumes_Å3": {"Ru": 16.3, "Pd": 16.8, "Ga": 11.2}}, "structure": {"cell": {"a": 3.04, "c": 8.953}, "sites": [["Ru", "2g", 0, 0, 0.3322], ["Pd", "1a", 0, 0, 0], ["Ga", "1d", 0.5, 0.5, 0.5], ["Ga", "2h", 0.5, 0.5, 0.1799]], "relaxed_in": "r²SCAN", "starting_structure": "a calculated one from the Open Quantum Materials Database"}, "ground_state": {"method": "r²SCAN", "program": "our DFT code", "energy_above_hull_meV_per_atom": 35, "magnetic_order": "none"}, "notes_on_the_results": {"notes": ["The remaining notes are on the crystal's structure and ground state.", "The crystal lies 35 meV per atom above another structure of this formula, one built by analogy with a form of LiRu₂Ga₃, in space group Cmmm."]}, "run_times": {"this_property": ["Our DFT code, r²SCAN single point with Bader charges (6 atoms, 1,024 k-points): 23 s on 4 vCPUs (Intel Xeon)."]}}